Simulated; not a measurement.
{"formula": "Li4Gd3Si4", "space_group": "Immm", "property": "electric field gradients and quadrupole couplings", "method": {"name": "r²SCAN", "program": "dft", "known_error": "In our tests on 74 crystals, none a known magnet or with a U, 83 quadrupole couplings lay typically 10% from the measured ones, but small ones can be far off, and in four salts with nearly degenerate d orbitals Fe's Mössbauer splittings were mostly 1.6 to 3 times too large."}, "notes": ["The gradients are for atoms at rest. Vzz is the tensor's principal value of largest size. A coupling is the size of eQVzz/h, for the isotope's tabulated quadrupole moment Q (Stone, IAEA, INDC(NDS)-0833, 2021). A site's number counts its element's sites in the structure's order.", "Spin–orbit coupling is left out, which can move the gradients at and beside Gd. In our tests it moved some heavy elements' by next to nothing, and Bi's in Bi₂Se₃ by over half.", "The gradient at Gd1 and Gd2 is less sure than the known error says: in our tests on three metals, Gd's was 0.4 to 1.6 times the measured one.", "The gradients are those of the magnetic state, whose order, uneven filling of the orbitals or slight distortion can give a site a gradient or an asymmetry that the structure's symmetry forbids. Where it makes a site's atoms differ, the largest is given. An NQR line leaves out the hyperfine field of that order, which would split it.", "The remaining notes are on the crystal's structure and ground state.", "r²SCAN can choose the wrong magnetic order in a metal."], "caution": "The crystal's structure or ground state is in some doubt; see the notes after the results.", "values": {"sites": {"Li": {"Vzz_1e21_V_per_m2": 0.06, "asymmetry": 0.35, "Vzz_axis": "at 19° to its shortest bond (to Li)", "isotope": "7Li", "quadrupole_coupling_size_MHz": 0.057, "highest_NQR_line_MHz": 0.029}, "Gd1": {"Vzz_1e21_V_per_m2": 11.3, "asymmetry": 0.04, "isotope": "155Gd", "quadrupole_coupling_size_MHz": 348, "highest_NQR_line_MHz": 174}, "Gd2": {"Vzz_1e21_V_per_m2": 9.33, "asymmetry": 0.26, "isotope": "155Gd", "quadrupole_coupling_size_MHz": 286, "highest_NQR_line_MHz": 145}, "Si1": {"Vzz_1e21_V_per_m2": 1.88, "asymmetry": 0.4}, "Si2": {"Vzz_1e21_V_per_m2": 3.2, "asymmetry": 0.02}}}, "structure": {"cell": {"a": 4.325, "b": 6.652, "c": 14.331}, "sites": [["Li", "8l", 0, 0.3084, 0.3282], ["Gd", "2a", 0, 0, 0], ["Gd", "4j", 0.5, 0, 0.3697], ["Si", "4h", 0, 0.1785, 0.5], ["Si", "4i", 0, 0, 0.2123]], "relaxed_in": "r²SCAN", "starting_structure": "a guess, made by putting other elements into another crystal's structure, and relaxing or resizing it with learned potentials"}, "ground_state": {"method": "r²SCAN", "program": "dft", "energy_above_hull_meV_per_atom": 6, "magnetic_order": "antiferromagnetic", "kind_of_order_is_decided_in_this_method": false}, "notes_on_the_results": {"notes": ["At Gd1, Gd2, Si1 and Si2, a coarser mesh of k-points may change the gradient by up to a quarter, or by 0.04 × 10²¹ V/m² where it is small.", "The remaining notes are on the crystal's structure and ground state.", "The magnetic order is undecided, since the lowest states are too close to rank with confidence."]}, "run_times": {"this_property": ["r²SCAN single point with electric field gradients, 2 runs (22 atoms, spin-polarised): 17 s (216 k-points) and 26 s (462 k-points) on 16 vCPUs (AMD EPYC)."]}}